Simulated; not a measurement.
{"material": "Ruddlesden–Popper Sr₃Zr₂O₇, as a (001) film at +2% biaxial strain", "wanted": "its permittivity, soft modes and gap, as a capacitor's dielectric", "series": ["Ruddlesden–Popper Sr₃M₂O₇, as a (001) film at +2% biaxial strain: M changes", "Ruddlesden–Popper Srₙ₊₁ZrₙO₃ₙ₊₁, as a (001) film at +2% biaxial strain: n changes", "Ruddlesden–Popper Sr₃Zr₂O₇, as a (001) film under biaxial strain: the strain changes", "Ruddlesden–Popper A₃Zr₂O₇, as a (001) film at +2% biaxial strain: A changes"], "method": "Plane-wave PAW DFT in VASP 6.6.1 (a patched build, r10), at 0 K and without spin, in a neutral periodic cell, Sr₆Zr₄O₁₄. It has a cutoff of 600 eV, mostly the GW potentials, a correction for Pulay stress, and 16 k-points, moved a quarter of a step off Γ. The learned potential PET-MAD searched for distortions from 33 shaken starts, and PBEsol relaxed its lowest 2 minima and went on from the lowest. Each functional relaxed the atoms and the lattice itself, and went on downhill wherever a vibration at Γ was unstable, alone or with a strain, whose stiffness was taken from the learned potential. So only distortions with this cell's period were tried. The film is a bulk cell with no surfaces, which can stretch and shear out of its plane. Its strain is counted from the stress-free cell's lattice in the same functional, made tetragonal at its own volume, and is positive in tension. Force constants are by central differences: along all 69 directions in PBEsol, and along the soft and polar ones (16 in r²SCAN+rVV10 and 16 in the LDA) in the others, with PBEsol's between the rest. Optical permittivities and Born charges are by perturbation theory, which VASP doesn't have for meta-GGAs. So each permittivity that is labelled r²SCAN+rVV10 has that functional's structure and forces, but PBEsol's optical part and Born charges on that structure. For fields of 1 MV/cm, the atoms are relaxed at fixed strain under the field's forces on their zero-field Born charges, with the symmetry that the field leaves. Gaps are on a finer mesh through Γ. A hybrid's is for the r²SCAN+rVV10 structure, as PBEsol's gap there plus the hybrid's change from it on a coarse mesh. The dielectric-dependent hybrid is PBE0 with its share of exact exchange set to 1 over PBEsol's mean optical permittivity there.", "definitions": "Permittivities are relative and at fixed strain, for one domain with classical ions at 0 K, and have no part from moving walls, hopping defects or carriers. a, b and c are the conventional axes of the ideal Ruddlesden–Popper structure, as this cell deforms them. Where it shears them, values along a, b and c are along the three perpendicular directions that lie nearest to them. A mean is a third of the trace. A numerical range is for every force constant being 0.1 eV/Å² stiffer or softer, and a permittivity is given as over a value where a direction that carries a dipole is too flat to resolve. The permittivity between two fields is the change in electric displacement over the change in field, each applied to the relaxed cell. An axis's soft mode is the lowest transverse vibration that gives at least a tenth of the ions' permittivity along it, or else the one that gives most. Where several give about a tenth, a slight change in the forces can change which that is. Even with no strain, a film's plane can split equal vibrations, and so their share. A negative frequency is an imaginary one. A polar distortion is one that allows a polarisation which the ions on their ideal sites wouldn't, and may be only a dopant's off-centring. Shifts are from the nearest ideal sites, less the anions' mean shift. Their polarisation has no part from the electrons, and includes that of the atoms that move around a dopant or vacancy, which isn't ferroelectricity. Space groups hold within 0.012 Å, and coordinations are Hoppe's effective ones. A cell's framework is the bonds of the cations on Zr's sites, up to 1.3 times each one's mean length. The cell counts as its phase while it keeps most of the ideal framework's bonds, gains few others, and keeps roughly its shape, so it may be tilted, distorted, or rebuilt around a dopant.", "known_errors": ["Against measurements, where the first method is judged by marks that were set beforehand. In these checks alone, a cell with any polar distortion counts as having a 1/ε of 0, since none of the measured crystals is ferroelectric.", "1/ε of zirconates, hafnates, scandates and like perovskites at room temperature, in r²SCAN+rVV10, PBEsol and the LDA: 22 values are off by a mean 10%, 13% and 11%, or with signs −2.5%, −8% and −2.3% (mark 20%). That passes.", "1/ε between undoped oxides or their axes, in r²SCAN+rVV10, PBEsol and the LDA: 20 changes are off by 23%, 24% and 26% of their mean size (mark 50%); the sign is right in 20, 20 and 20 of 20 (mark 80%). That passes. Scored again afterwards, with each polar cell's own permittivity: 20 changes are off by 24%, 26% and 26% of their mean size; the sign is right in 20, 19 and 20 of 20.", "Anatase's soft mode under strain, with no measurement on strained rutile, in r²SCAN+rVV10, PBEsol and the LDA: 3 changes are off by 113%, 121% and 62% of their mean size (mark 50%); the sign is right in 3, 3 and 3 of 3 (mark 100%). That misses.", "The permittivity in a field has no check against measurements for such oxides.", "Undoped oxides' soft modes at room temperature, in r²SCAN+rVV10, PBEsol and the LDA: 11 values are off by a mean 17%, 27% and 15%, or with signs −14%, −27% and −9% (mark 15%). That misses.", "Lattice constants from rutile to RuO₂, IrO₂ and SnO₂, in r²SCAN+rVV10, PBEsol and the LDA: 6 changes are off by 10%, 17% and 16% of their mean size (mark 20%); the sign is right in 6, 6 and 6 of 6 (mark 100%). That passes.", "Undoped oxides' lattice constants at room temperature, in r²SCAN+rVV10, PBEsol and the LDA: 12 values are off by a mean 0.2%, 0.3% and 1.2%, or with signs −0.2%, −0.3% and −1.2% (mark 0.5%). That passes.", "Undoped oxides' optical permittivity, which for the first method is PBEsol's on its structure, in r²SCAN+rVV10, PBEsol and the LDA: 7 values are off by a mean 15%, 16% and 15%, or with signs 15%, 16% and 15% (mark 10%). That misses.", "Undoped oxides' gaps, mostly optical ones, in HSE06, the dielectric-dependent hybrid, r²SCAN+rVV10, PBEsol and the LDA: 18 values are off by a mean 8%, 6%, 29%, 42% and 40%, or with signs −2.6%, 3.0%, −29%, −42% and −40% (mark 10%); 11 changes are off by 38%, 20%, 38%, 48% and 43% of their mean size (mark 50%); the sign is right in 10, 11, 10, 9 and 10 of 11 (mark 80%). That passes.", "A ferroelectric cell's permittivity is that of one frozen domain. So a dopant or strain that makes it more polar can lower it here, and yet raise it at room temperature, by bringing the Curie point nearer. No such permittivity has a check against measurements.", "A finer k-mesh moved a soft mode's force constant by up to 0.1 eV/Å² in rutile, anatase and SrTiO₃, which is about 3% of a permittivity of 100, and 30% of one of 1,000. Equivalent axes can differ by as much. Four cases were repeated whole on finer meshes, which moved their gaps by under 1%.", "In the first 63 repeats in Quantum ESPRESSO, with other potentials, PBEsol's 1/ε differed by a median 3%. Soft crystals differed more: KTaO₃'s permittivity was about 330 here and 2,500 there, and BaO's 109 and 75.", "The learned potential slightly favours polar forms. Of the first 135 cells that were searched again from another seed, two ended lower, by 1 and 4 meV per formula unit. "], "doubts": ["Some of these results are doubtful; see the notes after them."], "static_permittivity_normal_to_the_film": {"r²SCAN+rVV10": 17.1, "PBEsol": 18.0, "LDA": 16.9}, "static_permittivity_along_a_b_c": {"r²SCAN+rVV10": [40.7, 40.7, 17.1], "PBEsol": [43.6, 43.6, 18.0], "LDA": [36.4, 36.4, 16.9]}, "mean_static_permittivity": {"r²SCAN+rVV10": 32.8, "PBEsol": 35.1, "LDA": 29.9}, "principal_static_permittivities": {"r²SCAN+rVV10": [17.1, 30.5, 50.9], "PBEsol": [18.0, 34.2, 53.1], "LDA": [16.9, 30.3, 42.5]}, "optical_permittivity_along_a_b_c": {"PBEsol on the r²SCAN+rVV10 structure": [4.37, 4.37, 4.32], "PBEsol": [4.37, 4.37, 4.31], "LDA": [4.37, 4.37, 4.31]}, "normal to the film": {"static_permittivity's_numerical_range": {"r²SCAN+rVV10": [16.9, 17.3], "PBEsol": [17.7, 18.2], "LDA": [16.7, 17.1]}, "permittivity_between_fields_of_±1_MV_per_cm": {"r²SCAN+rVV10": 17.1, "PBEsol": 17.9, "LDA": 16.9}, "polarisation_gained_in_each_field_uC_per_cm2": {"r²SCAN+rVV10": [1.42, 1.42], "PBEsol": [1.5, 1.5], "LDA": [1.41, 1.41]}, "energy_stored_in_each_field_J_per_cm3": {"r²SCAN+rVV10": [0.71, 0.71], "PBEsol": [0.75, 0.75], "LDA": [0.71, 0.71]}}, "soft_mode_along_a_b_c_per_cm": {"r²SCAN+rVV10": [95, 95, 150], "PBEsol": [105, 105, 146], "LDA": [127, 127, 153]}, "its_share_of_the_ions'_permittivity": {"r²SCAN+rVV10": [0.16, 0.16, 0.21], "PBEsol": [0.13, 0.13, 0.22], "LDA": [0.22, 0.22, 0.23]}, "the_cell's_lowest_and_highest_optical_vibration_per_cm": {"PBEsol": [76, 736]}, "gap_eV": {"r²SCAN+rVV10": 4.06, "PBEsol": 3.53, "LDA": 3.56, "HSE06": 5.12, "dielectric-dependent hybrid": 5.69}, "dielectric-dependent_hybrid's_share_of_exact_exchange": 0.23, "space_group": {"r²SCAN+rVV10": "Cmc2_1, with a polar distortion", "PBEsol": "Cmc2_1, with a polar distortion", "LDA": "Cmc2_1, with a polar distortion"}, "a_b_c_A": {"r²SCAN+rVV10": [4.19, 4.19, 20.517], "PBEsol": [4.185, 4.185, 20.411], "LDA": [4.149, 4.149, 20.217]}, "angles_deg": {"r²SCAN+rVV10": [90.0, 90.0, 90.0], "PBEsol": [90.0, 90.0, 90.0], "LDA": [90.0, 90.0, 90.0]}, "volume_per_formula_unit_A3": {"r²SCAN+rVV10": 180.09, "PBEsol": 178.74, "LDA": 174.02}, "mean_polar_shift_of_Zr_along_a_b_c_A": {"r²SCAN+rVV10": [-0.029, 0.029, 0.0], "PBEsol": [-0.035, 0.035, 0.0], "LDA": [-0.034, 0.034, 0.0]}, "polarisation_of_the_ions'_shifts_by_formal_charges_uC_per_cm2": {"r²SCAN+rVV10": 7.7, "PBEsol": 9.1, "LDA": 9.3}, "mean_angle_at_the_anions_that_join_octahedra_deg": {"r²SCAN+rVV10": 159.0, "PBEsol": 158.2, "LDA": 157.3}, "as_a_film": {"normal_along_a_b_c": [0.0, 0.0, 1.0], "mean_stress_in_the_plane_GPa": {"r²SCAN+rVV10": 4.3, "PBEsol": 4.2, "LDA": 4.5}, "energy_over_the_stress-free_cell_meV_per_formula_unit": {"r²SCAN+rVV10": 94.0, "PBEsol": 93.3, "LDA": 96.4}}, "what_explains_them_in_r²SCAN+rVV10": {"by_element": {"Sr": {"mean_bond_A": 2.633, "shortest_bond_A": 2.415, "coordination": 6.7, "largest_shift_A": 0.23, "mean_PBEsol_born_charge_along_a_b_c_e": [2.42, 2.42, 2.58]}, "Zr": {"mean_bond_A": 2.11, "shortest_bond_A": 2.068, "coordination": 6.0, "largest_shift_A": 0.09, "mean_PBEsol_born_charge_along_a_b_c_e": [5.77, 5.77, 5.41]}, "O": {"largest_shift_A": 0.47, "mean_PBEsol_born_charge_along_a_b_c_e": [-2.68, -2.68, -2.65]}}, "framework's_bonds": {"ideal": 24, "lost": 0, "new": 0}, "valence_edge": {"over_the_mean_potential_at_the_oxygen_cores_eV": 121.45, "elements'_shares": {"O": 0.95}}, "conduction_edge": {"over_the_mean_potential_at_the_oxygen_cores_eV": 125.51, "elements'_shares": {"Zr": 0.84, "Sr": 0.1, "O": 0.05}}}, "changes": {"from": "Ruddlesden–Popper Sr₃Zr₂O₇, as a (001) film at 0% biaxial strain", "1000 over the static permittivity normal to the film": {"r²SCAN+rVV10": 3.6, "PBEsol": 3.4, "LDA": 4.2, "methods_agree_on_the_sign": "yes"}, "1000 over the mean static permittivity": {"r²SCAN+rVV10": -7.1, "PBEsol": -7.1, "LDA": -5.9, "methods_agree_on_the_sign": "yes"}, "the permittivity between fields of ±1 MV/cm normal to the film": {"r²SCAN+rVV10": -1.1, "PBEsol": -1.2, "LDA": -1.3, "methods_agree_on_the_sign": "yes"}, "the gap, in eV": {"r²SCAN+rVV10": -0.28, "PBEsol": -0.25, "LDA": -0.24, "HSE06": -0.28, "dielectric-dependent hybrid": -0.27, "methods_agree_on_the_sign": "yes"}}, "r²SCAN+rVV10_structure": {"cell_A": [[4.19, 4.19, 0.0], [4.19, -4.19, 0.0], [-2.095, -2.095, -10.258]], "fractional_positions": {"Sr": "0.1741 0.4717 0.3756; 0.9946 0.5258 0.0000; 0.7015 0.9717 0.3756; 0.3259 0.9717 0.6244; 0.5054 0.0258 0.0000; 0.7985 0.4717 0.6244", "Zr": "0.3982 0.4981 0.8005; 0.1018 0.9981 0.1995; 0.9024 0.9981 0.8005; 0.5976 0.4981 0.1995", "O": "0.1649 0.2228 0.7740; 0.1091 0.7228 0.7740; 0.3717 0.5253 0.6039; 0.3909 0.2228 0.2260; 0.6902 0.2759 0.8319; 0.1283 0.0253 0.3961; 0.7322 0.0253 0.6039; 0.0766 0.9866 0.0000; 0.3351 0.7228 0.2260; 0.6418 0.7759 0.8319; 0.8098 0.7759 0.1681; 0.8582 0.2759 0.1681; 0.7678 0.5253 0.3961; 0.4234 0.4866 0.0000"}}, "notes_on_the_results": {"doubts": ["In r²SCAN+rVV10 and PBEsol the cell is polar, so its permittivity may be a frozen ferroelectric's, and far from that at room temperature."]}, "run_times": ["a search with the learned potential PET-MAD, 2 runs (24 atoms): 92 to 208 s each on 16 vCPUs (AMD EPYC, Intel Xeon).", "PBEsol relaxation in VASP, 6 runs (24 atoms): 227 to 390 s each on 16 vCPUs (AMD EPYC, Intel Xeon).", "PBEsol forces on displaced atoms in VASP, 8 runs (24 atoms): 709 to 1,195 s each on 16 vCPUs (AMD EPYC, Intel Xeon).", "r²SCAN+rVV10 relaxation in VASP, 2 runs (24 atoms): 1,397 to 1,467 s each on 16 vCPUs (AMD EPYC).", "PBEsol permittivity and Born charges by perturbation theory in VASP, 3 runs (24 atoms): 1,061 to 1,186 s each on 16 vCPUs (AMD EPYC).", "r²SCAN+rVV10 forces on displaced atoms in VASP, 11 runs (24 atoms): 623 to 1,672 s each on 16 vCPUs (AMD EPYC, Intel Xeon).", "r²SCAN+rVV10 relaxation under constant forces in VASP (24 atoms): 1,315 s on 16 vCPUs (AMD EPYC).", "r²SCAN+rVV10 levels on a fine mesh in VASP (24 atoms): 225 s on 16 vCPUs (AMD EPYC).", "PBEsol relaxation under constant forces in VASP (24 atoms): 313 s on 16 vCPUs (AMD EPYC).", "PBEsol levels on a fine mesh in VASP, 3 runs (24 atoms): 114 to 156 s each on 16 vCPUs (AMD EPYC, Intel Xeon).", "LDA relaxation in VASP, 2 runs (24 atoms): 236 to 420 s each on 16 vCPUs (AMD EPYC, Intel Xeon).", "LDA forces on displaced atoms in VASP, 5 runs (24 atoms): 216 to 782 s each on 16 vCPUs (AMD EPYC, Intel Xeon).", "LDA permittivity and Born charges by perturbation theory in VASP (24 atoms): 1,048 s on 16 vCPUs (AMD EPYC).", "LDA relaxation under constant forces in VASP (24 atoms): 308 s on 16 vCPUs (AMD EPYC).", "LDA levels on a fine mesh in VASP (24 atoms): 230 s on 16 vCPUs (AMD EPYC).", "HSE06 single point in VASP, 2 runs (24 atoms): 599 to 872 s each on 32 vCPUs (AMD EPYC, Intel Xeon).", "dielectric-dependent hybrid single point in VASP (24 atoms): 930 s on 32 vCPUs (AMD EPYC)."]}